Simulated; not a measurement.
{"formula": "NH6AsO4", "space_group": "I-42d", "property": "relaxed structure and ground state", "method": {"name": "revPBE+D3", "program": "dft", "in_general": "The crystal is relaxed with density functional theory in a plane-wave PAW code, using revPBE+D3, with spin. That is revPBE, a GGA functional, with the D3(BJ) correction for dispersion forces. DFT starts from a learned potential's guess (PET-MAD or PET-OMat) where that lies near the starting structure, and from the starting structure too where the guess goes far. A few collinear magnetic orders are tried wherever a moment survives, and the relaxation keeps the starting symmetry unless such an order lowers it. All this is at 0 K, for perfectly ordered crystals, without zero-point energy, spin–orbit coupling or a Hubbard U.", "caveats": ["In the real crystal, the H of each of the shortest hydrogen bonds lies in one of two places at random. Here it lies midway between them."]}, "structure": {"cell": {"a": 7.62, "c": 7.761}, "sites": [["N", "4a", 0, 0, 0], ["H", "8d", 0.3432, 0.25, 0.125], ["H", "16e", 0.019, 0.6108, 0.3251], ["As", "4b", 0, 0, 0.5], ["O", "16e", 0.0906, 0.6629, 0.874]], "relaxed_in": "revPBE+D3", "starting_structure": "a calculated one from the Materials Project", "before_relaxation": {"space_group": "I-42d", "cell": {"a": 7.633, "c": 8.01}, "sites": [["N", "4a", 0, 0, 0], ["H", "8d", 0.3428, 0.25, 0.125], ["H", "16e", 0.0155, 0.6114, 0.323], ["As", "4b", 0, 0, 0.5], ["O", "16e", 0.0913, 0.6644, 0.8693]]}}, "values": {"volume_Å3_per_atom": 9.39, "density_g_per_cm3": 2.34, "formation_energy_eV_per_atom": -0.838, "band_gap_eV": 4.46, "least_direct_gap_eV": 4.52, "magnetic_order": "none"}, "notes_on_the_results": {"notes": ["Relaxed NH₆AsO₄: space group I-42d, 24 atoms in the primitive cell, 9.39 Å³ per atom, 2.34 g/cm³", "Neighbours: N has 4 H at 1.04 Å. H1 has 2 O at 1.22 Å (176° apart). H2 has 1 N at 1.04 Å, and faces 1 O at 1.85 Å (N–H···O 157°). As has 4 O at 1.72 Å [AsO₄ tetrahedron]. O has 1 H at 1.22 Å and 1 As at 1.72 Å.", "Formation energy: −0.838 eV per atom, from N₂ molecules, H₂ molecules, grey As (space group R-3m) and O₂ molecules.", "Magnetism: no moments survive from a start with parallel spins.", "Band gap (revPBE+D3): 4.46 eV, indirect, from a point near k = (0.42, 0.42, 0.01) to Γ. The least direct gap is 4.52 eV, at Γ. Here k is in the reciprocal axes of the conventional cell."]}, "run_times": {"this_calculation": ["revPBE+D3 single point (24 atoms, 45 k-points, spin-polarised): 10 s on 4 vCPUs (AMD EPYC).", "revPBE+D3 relaxation (24 atoms, 45 k-points, 10 steps): 31 s on 4 vCPUs (AMD EPYC).", "revPBE+D3 relaxation (24 atoms, 192 k-points, 2 steps): 5 s on 16 vCPUs (AMD EPYC).", "revPBE+D3 single point with band energies, 2 runs (24 atoms, 45 k-points): 5 s (bands at 14 k-points) and 17 s (bands at 37 k-points) on 4 vCPUs.", "s-dftd3, D3 dispersion energies at several volumes (24 atoms): 1 s on 4 vCPUs (Intel Xeon).", "Together these used 5.6 vCPU-minutes."]}}